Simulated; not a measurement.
{"formula": "BaAu8Zn4", "space_group": "I4/mmm", "property": "orbital make-up of the electronic states", "method": {"name": "r²SCAN, with Löwdin's projections of the states", "program": "our DFT code", "known_error": "In our tests on 61 crystals, our DFT code and VASP agreed within 0.05 eV on a centre and 1 point on a share nine times in ten, but another choice of orbitals often changes a share by 10 to 60% of itself, and typically moves a centre by 0.1 eV, or by 0.3 for an early metal's d and 0.7 for a metal's p."}, "notes": ["Our DFT code projects the states on free atoms' orbitals, made orthogonal by Löwdin's method, and our own script averages over energy, so counts and shares are approximate.", "A shell's centre is the mean energy of the middle 80% of its filled states, over all its element's atoms, and its marks are the means around their 10% and 90% points. Its count includes its share of the bonds, so a formally empty shell has one too.", "In our tests against measurement (in arXiv:1505.05245 and arXiv:2007.11150), r²SCAN put the d states of Zn and Cd 1.6 to 3.2 eV too high.", "Energies are from the Fermi level, and states are counted down to −12 eV, or −17 for Ba 5p and Zn 3d. A shell may have gaps between its marks, so its centre is a mean and needn't be a level. Weight in a distant band can pull a mark far out, and the centre too.", "Densities of states are of both spins, and are converged to about 5%, except beside narrow peaks and in dips. Those at the Fermi level are averaged over about 0.1 eV, so beside a steep edge they take in its tail.", "The empty d shell of Ba is projected on for the shares, and not for the counts.", "The d shell of Ba is wide enough to take in part of the neighbours' states, so its weight at the Fermi level can be too high.", "These states are calculated without spin–orbit coupling, which would split Au 5d and Ba 5p."], "caution": "Some of these results are doubtful; see the notes after them.", "values": {"filled_shells": {"Ba 5p": {"electrons_per_atom": 6.0, "centre_eV": -13.33, "lower_mark_eV": -13.4, "upper_mark_eV": -11.7}, "Au 5d": {"electrons_per_atom": 9.8, "centre_eV": -4.66, "lower_mark_eV": -6.3, "upper_mark_eV": -3.2}, "Zn 3d": {"electrons_per_atom": 10.0, "centre_eV": -7.83, "lower_mark_eV": -8.2, "upper_mark_eV": -7.0}}, "states_at_the_fermi_level_per_eV_per_atom": 0.28, "mean_states_per_eV_per_atom_in_ranges_from_the_fermi_level": {"−1.5 to 0 eV": 0.25, "−0.3 to 0 eV": 0.25, "0 to 0.3 eV": 0.29, "0 to 1.5 eV": 0.34}, "shares_at_the_fermi_level_percent": {"Au 5d": 15, "Ba 5d": 12, "Zn 3d": 1, "the rest": 73}, "states_at_the_fermi_level_per_eV_per_atom_of_its_element": {"Ba 5d": 0.44, "Au 5d": 0.066, "Zn 3d": 0.007}}, "structure": {"cell": {"a": 9.356, "c": 5.415}, "sites": [["Ba", "2a", 0, 0, 0], ["Au", "8i", 0.342, 0, 0], ["Au", "8j", 0.2749, 0.5, 0], ["Zn", "8f", 0.25, 0.25, 0.25]], "relaxed_in": "r²SCAN", "starting_structure": "a calculated one from the Alexandria database"}, "ground_state": {"method": "r²SCAN", "program": "our DFT code", "energy_above_hull_meV_per_atom": 57, "magnetic_order": "none"}, "notes_on_the_results": {"notes": ["Within 1.5 eV of the Fermi level the density of states, per eV and atom and averaged over about 0.1 eV, is highest (0.41) at +0.60 eV. Within 1.5 eV of the Fermi level it is lowest (0.24) at −1.20 eV.", "The rest of the states lies in shells that aren't named, such as most elements' outer s, or in no orbital, as between the atoms. At the Fermi level it is so large that the named shells are a poor description. Most metals' empty p shells aren't projected on, so their neighbours' counts and shares take in part of that weight."]}, "run_times": {"this_property": ["Our DFT code, r²SCAN single point with density of states, 2 runs (13 atoms, 8×8×8 k-mesh, 14×14×14 k-mesh for the density of states): 35 to 48 s each on 16 vCPUs (AMD EPYC).", "Of these, the runs added for the analysis of the shells (methods run: r²SCAN) used 13 vCPU-minutes.", "Of these, the runs added for the analysis of the Fermi level (methods run: r²SCAN) used 9.3 vCPU-minutes.", "A calculation may also rest on runs that weren't added for it."]}}